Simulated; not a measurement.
{"formula": "KGdSiSe4", "space_group": "P2_1", "property": "Mössbauer parameters", "of": {"nucleus": "155Gd"}, "method": {"name": "r²SCAN+rVV10", "program": "dft", "known_error": "In our tests its isomer shifts missed 17 measured ones by 0.02 mm/s on average, of a range of 0.7."}, "notes": ["The parameters are for atoms at rest. Velocities are for the γ ray of 86.5 keV. The coupling is eQVzz, for the ground level's tabulated quadrupole moment Q of +1270 mb (Stone, IAEA, INDC(NDS)-0833, 2021).", "The isomer shift is against a source in SmPd₃, from the density at the nucleus by a straight line that is fitted to the measured shifts of 17 sites. Thirteen of those sites are in closely related silicides, and none is in an oxide. In our tests on three metals, Vzz was 0.4 to 1.6 times the measured one.", "Spin–orbit coupling is left out, which can move the gradients at and beside Gd. In our tests it moved some heavy elements' by next to nothing, and Bi's in Bi₂Se₃ by over half.", "The gradients are those of the magnetic state, whose order, uneven filling of the orbitals or slight distortion can give a site a gradient or an asymmetry that the structure's symmetry forbids.", "The remaining notes are on the crystal's structure and ground state.", "The gap in r²SCAN+rVV10 is typically 20 to 30% too narrow, by our tests.", "r²SCAN+rVV10 can choose the wrong magnetic order, or give one to a crystal that really has none."], "caution": "The crystal's structure or ground state is in some doubt; see the notes after the results.", "values": {"sites": {"Gd": {"isomer_shift_mm_per_s": 0.57, "quadrupole_coupling_mm_per_s": -3.13, "Vzz_1e21_V_per_m2": -7.1, "asymmetry": 0.73, "Vzz_axis": "at 42° to its shortest bond (to Se)"}}}, "structure": {"cell": {"a": 6.667, "b": 6.923, "c": 8.813, "beta": 107.99}, "sites": [["K", "2a", 0.2427, 0, 0.4376], ["Gd", "2a", 0.2689, 0.0116, 0.9478], ["Si", "2a", 0.2826, 0.4757, 0.1798], ["Se", "2a", 0.0783, 0.4225, 0.9249], ["Se", "2a", 0.0857, 0.4749, 0.345], ["Se", "2a", 0.47, 0.738, 0.7708], ["Se", "2a", 0.4855, 0.746, 0.2126]], "relaxed_in": "r²SCAN+rVV10", "starting_structure": "a guess, made by putting other elements into another crystal's structure, and relaxing or resizing it with learned potentials"}, "ground_state": {"method": "r²SCAN+rVV10", "program": "dft", "energy_above_hull_meV_per_atom": 0, "magnetic_order": "antiferromagnetic", "kind_of_order_is_decided_in_this_method": false}, "notes_on_the_results": {"notes": ["No hyperfine field is given, since in our tests at Eu and Gd its contact part was 3 to 8 times the whole measured field.", "The remaining notes are on the crystal's structure and ground state.", "The magnetic order is undecided, since the lowest states are too close to rank with confidence."]}, "run_times": {"this_property": ["r²SCAN+rVV10 single point with electric field gradients (14 atoms, 96 k-points, spin-polarised): 67 s on 16 vCPUs (AMD EPYC)."]}}